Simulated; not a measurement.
{"material": "V₂AlC on GaN(000-1)", "family": "contacts to nitride semiconductors", "design": {"semiconductor": "GaN", "face": "(000-1)", "contact": "V2AlC"}, "name": "V₂AlC on GaN(000-1)", "semiconductor": "GaN", "semiconductor_face": "(000-1)", "contact": "V2AlC", "contact_structure": "MAX phase", "contact_space_group": "P6_3/mmc", "spin": "none, so any magnetic order is left out", "terminating_element": null, "segregated_element": null, "method": "Periodic cells of alternating semiconductor and contact, each with two interfaces and its own orientation of the contact, which takes the strain. The learned potential PET-MAD chose each cell's endings and arrangement. Our DFT code then relaxed all but the semiconductor's middle in r²SCAN (PAW, 480 eV). A barrier joins r²SCAN's Fermi level to the bulk's HSE06 band edges through the electrostatic potential in that middle, with spin–orbit coupling in the valence edge. It is the named face's, and the interface energy is the mean of that face's and the opposite one's. The interface energy is against the bulk semiconductor and the strained contact, whose strain energy is the learned potential's, at the chemical potentials given, which are in the middle of any range that is left free, and against the pure element for any added atoms. That with no reservoir has each cell at the potentials that favour it least, of those that the two crystals allow. A relaxation has settled once its forces are under 0.12 eV/Å and the next step promises under 0.03 eV, or once they are under 0.35 eV/Å and two steps have gained under 0.03 eV.", "check_against_measurements": {"summary": "This method failed its comparison with measurements on such contacts. Against published electron barriers of 13 contacts on GaN and AlN, it was 1.16 eV off (root mean square), though studies of n-type and p-type layers differ by more than that among themselves. Within one study, the difference between two contacts was 1.00 eV off, which is worse than the 0.42 eV of predicting none. AlGaN₂, BN, most compounds and interface energies are unchecked. That comparison came before the search was made to favour stoichiometric faces, and a rerun of most of its cases was still worse than predicting none. The calculated gaps of GaN and AlN are 3.15 and 5.61 eV, against a measured 3.43 (Liu et al., MRS Proceedings) and 6.02 (Physical Review B 82, 075208, 2010). So these values are this method's, and aren't known to be a real contact's.", "properties": {}}, "notes": ["with one cell, the barrier is that of the arrangement found, and another search could give a different one", "on this polar face the barrier is rough, as the potential's slope in the semiconductor's middle is followed in a straight line to the face", "every interface is clean and at 0 K; the search lets the outer 3 to 4 Å of each crystal mix, which for a reactive metal can take up most or all of the contact, as that may be only 11 Å thick", "the search is short and can miss the lowest arrangement, and the barriers have no image lowering or band bending", "the k-mesh is shifted to leave out the zone's centre, so states at a band's very edge aren't sampled; a negative barrier means that the Fermi level lies in the band, and its size is rough", "VASP supplied the band edges' small steps from the k-mesh to the true extrema, and the spin–orbit shift", "in choosing the cells, any more or less N than a stoichiometric face has was priced at whichever end of the semiconductor's range of chemical potentials favours it least", "the search could add or remove outer atoms, so the element that meets the contact needn't be the one that usually ends this face"], "caution": "Some of these results are doubtful; see the notes after them.", "electron_barrier_eV": -0.04, "hole_barrier_eV": 3.2, "hse06_band_gap_eV": 3.15, "interface_energy_J_per_m2": 0.98, "interface_energy_with_no_reservoir_J_per_m2": 1.98, "values_are": "means over the cells", "cells_without_a_result": 0, "barrier_standard_error_eV": 0.27, "barrier_standard_error_is": "from the 0.27 eV by which such a contact's cells usually scatter", "chemical_potentials_against_the_elements_eV": {"Ga": -0.65, "N": -0.65, "V": -0.41, "Al": -0.82, "C": -0.82}, "cells": [{"contact_face": "(0001)", "contact_strains_percent": [-2.5, -2.5], "area_angstrom2": 61.6, "formula": "C27Al25Ga57N65V55", "electron_barrier_eV": -0.04, "hole_barrier_eV": 3.2, "interface_energy_J_per_m2": 0.98, "rough_electron_barrier_at_the_opposite_face_eV": 0.64, "k_mesh": [4, 4, 1], "largest_force_eV_per_angstrom": 0.114, "relaxation_settled": true, "thickest_mixed_layer_angstrom": 0.8, "contact_atoms": 107, "contact_atoms_over_3.6_angstrom_from_the_semiconductors": 63, "structure_from_the_learned_potential": {"lattice_angstrom": [[6.377, 5.523, 0.0], [-7.971, 2.761, 0.0], [-2.563, -2.079, 41.877]], "species": ["V", "V", "V", "V", "V", "V", "V", "V", "V", "C", "C", "C", "C", "C", "C", "C", "C", "C", "V", "V", "V", "V", "V", "V", "V", "V", "V", "N", "N", "N", "N", "N", "N", "N", "Ga", "V", "Ga", "Ga", "Ga", "Ga", "N", "N", "N", "Ga", "N", "N", "N", "N", "Ga", "Ga", "Ga", "Ga", "Ga", "Ga", "Ga", "Ga", "Ga", "N", "N", "N", "N", "N", "N", "N", "Ga", "Ga", "Ga", "Ga", "Ga", "Ga", "Ga", "N", "N", "N", "N", "N", "N", "N", "Ga", "Ga", "Ga", "Ga", "Ga", "Ga", "Ga", "N", "N", "N", "N", "N", "N", "N", "Ga", "Ga", "Ga", "Ga", "Ga", "Ga", "Ga", "N", "N", "N", "N", "N", "N", "N", "Ga", "Ga", "Ga", "Ga", "Ga", "Ga", "Ga", "N", "N", "N", "N", "N", "N", "N", "Ga", "Ga", "Ga", "Ga", "Ga", "Ga", "Ga", "N", "N", "N", "N", "N", "N", "N", "Ga", "Ga", "Ga", "Ga", "Ga", "Ga", "Ga", "N", "N", "N", "N", "N", "N", "N", "Al", "Al", "Al", "Al", "Al", "Al", "Al", "N", "N", "V", "V", "V", "V", "V", "V", "V", "V", "V", "C", "C", "C", "C", "C", "C", "C", "C", "C", "V", "V", "V", "V", "V", "V", "V", "V", "V", "Al", "Al", "Al", "Al", "Al", "Al", "Al", "Al", "Al", "V", "V", "V", "V", "V", "V", "V", "V", "V", "C", "C", "C", "C", "C", "C", "C", "C", "C", "V", "V", "V", "V", "V", "V", "V", "V", "V", "Al", "Al", "Al", "Al", "Al", "Al", "Al", "Al", "Al"], "cartesian_positions_angstrom": [[2.136, 3.73, -13.848], [-5.295, 3.696, -13.806], [4.267, 5.585, -13.807], [0.049, 1.877, -13.821], [-2.659, 2.812, -13.809], [-3.159, 5.559, -13.804], [-1.017, 7.405, -13.8], [-0.506, 4.693, -13.807], [1.608, 6.519, -13.774], [1.629, 2.185, -12.709], [3.753, 4.04, -12.735], [1.08, 4.969, -12.706], [-3.694, 4.038, -12.692], [-1.029, 3.155, -12.729], [3.219, 6.804, -12.677], [0.543, 7.692, -12.651], [5.861, 5.848, -12.684], [-1.575, 5.879, -12.647], [-4.792, 5.268, -11.6], [2.626, 5.2, -11.584], [0.54, 3.464, -11.518], [-2.568, 7.088, -11.527], [-1.462, 1.68, -11.601], [-6.903, 3.355, -11.473], [-4.263, 2.552, -11.421], [-2.053, 4.276, -11.465], [0.02, 6.124, -11.323], [2.482, 3.78, -10.153], [-5.308, 3.776, -10.264], [0.039, 1.902, -10.311], [-1.252, 7.237, -10.182], [-0.523, 4.558, -10.195], [1.696, 6.462, -10.133], [-2.71, 2.926, -10.191], [3.641, 6.462, -9.787], [1.622, 2.284, -9.558], [-1.57, 6.559, -8.369], [-3.16, 3.608, -8.339], [-0.23, 3.875, -8.343], [1.525, 6.419, -8.152], [-3.159, 5.518, -7.74], [3.098, 5.485, -7.36], [1.556, 2.729, -7.609], [3.222, 3.761, -8.141], [-0.07, 5.604, -7.508], [-4.676, 2.707, -7.447], [-1.581, 2.843, -7.437], [-1.634, 8.231, -7.348], [-1.561, 0.956, -7.844], [-6.349, 3.513, -7.567], [-4.694, 2.727, -5.457], [-3.174, 5.511, -5.617], [-1.571, 2.81, -5.495], [-0.018, 5.545, -5.548], [-0.044, -0.044, -5.388], [1.583, 2.8, -5.511], [3.154, 5.502, -5.433], [-6.36, 3.678, -4.968], [3.208, 3.642, -4.922], [-3.164, 3.712, -4.891], [-1.619, 6.405, -4.883], [-1.618, 0.944, -4.884], [0.022, 3.71, -4.894], [1.57, 6.434, -4.863], [-6.377, 3.682, -2.917], [3.188, 3.682, -2.917], [-3.188, 3.682, -2.917], [-1.594, 6.443, -2.917], [-1.594, 0.92, -2.917], [0.0, 3.682, -2.917], [1.594, 6.443, -2.917], [-4.783, 2.761, -2.277], [-3.188, 5.522, -2.277], [-1.594, 2.761, -2.277], [0.0, 5.522, -2.277], [0.0, 0.0, -2.277], [1.594, 2.761, -2.277], [3.188, 5.522, -2.277], [-4.783, 2.761, -0.32], [-3.188, 5.522, -0.32], [-1.594, 2.761, -0.32], [0.0, 5.522, -0.32], [0.0, 0.0, -0.32], [1.594, 2.761, -0.32], [3.188, 5.522, -0.32], [-6.377, 3.682, 0.32], [3.188, 3.682, 0.32], [-3.188, 3.682, 0.32], [-1.594, 6.443, 0.32], [-1.594, 0.92, 0.32], [0.0, 3.682, 0.32], [1.594, 6.443, 0.32], [-6.377, 3.682, 2.277], [3.188, 3.682, 2.277], [-3.188, 3.682, 2.277], [-1.594, 6.443, 2.277], [-1.594, 0.92, 2.277], [0.0, 3.682, 2.277], [1.594, 6.443, 2.277], [-4.783, 2.761, 2.917], [-3.188, 5.522, 2.917], [-1.594, 2.761, 2.917], [0.0, 5.522, 2.917], [0.0, 0.0, 2.917], [1.594, 2.761, 2.917], [3.188, 5.522, 2.917], [-4.783, 2.766, 4.86], [-3.186, 5.525, 4.861], [-1.592, 2.764, 4.861], [0.002, 5.525, 4.859], [0.0, 0.002, 4.86], [1.593, 2.765, 4.861], [3.19, 5.527, 4.861], [-6.38, 3.684, 5.514], [3.188, 3.684, 5.508], [-3.187, 3.682, 5.514], [-1.59, 6.445, 5.516], [-1.592, 0.923, 5.517], [-0.001, 3.686, 5.52], [1.594, 6.447, 5.513], [3.186, 3.686, 7.44], [-6.387, 3.687, 7.447], [1.592, 6.452, 7.447], [-1.582, 6.442, 7.45], [-1.591, 0.923, 7.452], [-3.187, 3.684, 7.447], [-0.001, 3.69, 7.457], [-3.185, 5.53, 8.092], [3.185, 5.528, 8.101], [1.593, 2.765, 8.108], [-4.791, 2.775, 8.105], [-1.594, 2.762, 8.125], [-1.598, 8.277, 8.124], [0.013, 5.526, 8.136], [3.177, 5.535, 10.018], [-3.181, 5.537, 10.008], [1.591, 2.77, 10.032], [-4.808, 2.802, 10.027], [-1.608, 8.249, 10.053], [-1.601, 2.759, 10.054], [0.045, 5.533, 10.074], [3.19, 3.69, 10.679], [-3.2, 3.709, 10.693], [-1.616, 0.895, 10.73], [-6.413, 3.694, 10.72], [1.622, 6.507, 10.73], [0.012, 3.681, 10.742], [-1.568, 6.404, 10.734], [3.263, 3.729, 12.529], [1.963, 6.79, 12.551], [-1.574, 6.047, 12.572], [1.267, 1.036, 12.57], [-3.257, 3.79, 12.567], [-1.522, 0.893, 12.611], [-0.078, 3.502, 12.612], [4.925, 4.393, 13.25], [2.171, 5.06, 13.345], [-3.571, 5.387, 14.658], [1.708, 3.527, 14.676], [-1.026, 4.441, 14.696], [-3.046, 2.507, 14.684], [-0.335, 1.718, 14.69], [3.812, 5.312, 14.723], [-1.537, 7.264, 14.744], [1.166, 6.161, 14.783], [-5.632, 3.439, 14.738], [5.437, 5.687, 15.881], [2.754, 6.552, 15.886], [3.301, 3.801, 15.868], [0.121, 7.485, 15.857], [0.622, 4.692, 15.882], [1.226, 1.943, 15.851], [-2.02, 5.688, 15.874], [-1.471, 2.882, 15.844], [-4.085, 3.798, 15.851], [-7.304, 3.2, 17.017], [-2.004, 1.352, 17.006], [-3.079, 6.887, 17.034], [-4.657, 2.267, 17.022], [2.242, 5.016, 17.047], [-5.176, 5.031, 16.99], [-0.425, 5.962, 17.016], [0.128, 3.18, 17.006], [-2.535, 4.115, 16.997], [-1.475, 7.181, 19.204], [3.838, 5.343, 19.207], [-3.598, 5.341, 19.199], [1.18, 6.258, 19.204], [1.717, 3.49, 19.202], [-5.721, 3.502, 19.204], [-0.94, 4.417, 19.199], [-0.413, 1.658, 19.204], [-3.064, 2.581, 19.202], [-7.32, 3.191, 21.392], [-2.006, 1.35, 21.392], [-3.07, 6.872, 21.391], [-4.663, 2.27, 21.391], [2.244, 5.03, 21.391], [-5.194, 5.031, 21.392], [-0.412, 5.95, 21.389], [0.119, 3.19, 21.392], [-2.537, 4.111, 21.39], [5.433, 5.646, 22.542], [2.776, 6.566, 22.543], [3.307, 3.805, 22.543], [0.119, 7.487, 22.541], [0.65, 4.726, 22.542], [1.182, 1.964, 22.544], [-2.007, 5.646, 22.54], [-1.475, 2.885, 22.542], [-4.132, 3.805, 22.541], [-1.474, 7.18, 23.695], [3.84, 5.339, 23.697], [-3.6, 5.339, 23.695], [1.182, 6.261, 23.695], [1.714, 3.498, 23.699], [-5.725, 3.499, 23.698], [-0.944, 4.42, 23.695], [-0.411, 1.658, 23.699], [-3.069, 2.58, 23.695], [-7.321, 3.182, 25.885], [-2.012, 1.351, 25.876], [-3.067, 6.866, 25.883], [-4.665, 2.272, 25.88], [2.243, 5.033, 25.879], [-5.193, 5.029, 25.886], [-0.415, 5.95, 25.883], [0.114, 3.197, 25.882], [-2.536, 4.116, 25.883]]}, "structure_relaxed_in_r2scan": {"lattice_angstrom": [[6.377, 5.523, 0.0], [-7.971, 2.761, 0.0], [-2.452, -2.026, 41.848]], "species": ["V", "V", "V", "V", "V", "V", "V", "V", "V", "C", "C", "C", "C", "C", "C", "C", "C", "C", "V", "V", "V", "V", "V", "V", "V", "V", "V", "N", "N", "N", "N", "N", "N", "N", "Ga", "V", "Ga", "Ga", "Ga", "Ga", "N", "N", "N", "Ga", "N", "N", "N", "N", "Ga", "Ga", "Ga", "Ga", "Ga", "Ga", "Ga", "Ga", "Ga", "N", "N", "N", "N", "N", "N", "N", "Ga", "Ga", "Ga", "Ga", "Ga", "Ga", "Ga", "N", "N", "N", "N", "N", "N", "N", "Ga", "Ga", "Ga", "Ga", "Ga", "Ga", "Ga", "N", "N", "N", "N", "N", "N", "N", "Ga", "Ga", "Ga", "Ga", "Ga", "Ga", "Ga", "N", "N", "N", "N", "N", "N", "N", "Ga", "Ga", "Ga", "Ga", "Ga", "Ga", "Ga", "N", "N", "N", "N", "N", "N", "N", "Ga", "Ga", "Ga", "Ga", "Ga", "Ga", "Ga", "N", "N", "N", "N", "N", "N", "N", "Ga", "Ga", "Ga", "Ga", "Ga", "Ga", "Ga", "N", "N", "N", "N", "N", "N", "N", "Al", "Al", "Al", "Al", "Al", "Al", "Al", "N", "N", "V", "V", "V", "V", "V", "V", "V", "V", "V", "C", "C", "C", "C", "C", "C", "C", "C", "C", "V", "V", "V", "V", "V", "V", "V", "V", "V", "Al", "Al", "Al", "Al", "Al", "Al", "Al", "Al", "Al", "V", "V", "V", "V", "V", "V", "V", "V", "V", "C", "C", "C", "C", "C", "C", "C", "C", "C", "V", "V", "V", "V", "V", "V", "V", "V", "V", "Al", "Al", "Al", "Al", "Al", "Al", "Al", "Al", "Al"], "cartesian_positions_angstrom": [[2.054, 3.676, -13.839], [-5.384, 3.627, -13.801], [4.177, 5.543, -13.806], [-0.067, 1.815, -13.829], [-2.74, 2.731, -13.761], [-3.241, 5.476, -13.855], [-1.098, 7.353, -13.803], [-0.578, 4.597, -13.834], [1.529, 6.452, -13.738], [1.548, 2.124, -12.741], [3.668, 3.99, -12.788], [1.018, 4.907, -12.671], [-3.788, 3.978, -12.691], [-1.128, 3.059, -12.718], [3.122, 6.73, -12.606], [0.458, 7.637, -12.635], [5.763, 5.799, -12.693], [-1.631, 5.786, -12.736], [-4.823, 5.245, -11.628], [2.564, 5.204, -11.468], [0.414, 3.36, -11.614], [-2.674, 6.952, -11.676], [-1.608, 1.61, -11.432], [-6.998, 3.35, -11.483], [-4.341, 2.491, -11.338], [-2.138, 4.229, -11.465], [-0.088, 6.062, -11.356], [3.128, 3.81, -9.975], [-5.375, 3.758, -10.325], [0.023, 1.893, -10.282], [-1.429, 7.176, -10.18], [-0.534, 4.483, -10.238], [1.573, 6.386, -10.2], [-2.801, 2.948, -10.188], [4.435, 5.353, -9.795], [1.66, 2.351, -9.605], [-1.576, 6.56, -8.272], [-3.164, 3.581, -8.323], [-0.204, 3.893, -8.328], [1.598, 6.431, -8.255], [-3.129, 5.478, -7.598], [3.118, 5.571, -7.344], [1.545, 2.873, -7.574], [3.26, 3.76, -7.985], [-0.027, 5.631, -7.523], [-4.718, 2.724, -7.478], [-1.572, 2.829, -7.455], [-1.602, 8.259, -7.288], [-1.559, 0.978, -7.872], [-6.39, 3.53, -7.901], [-4.741, 2.754, -5.52], [-3.158, 5.505, -5.585], [-1.576, 2.806, -5.509], [-0.002, 5.554, -5.569], [0.001, -0.018, -5.395], [1.574, 2.792, -5.557], [3.152, 5.538, -5.441], [-6.351, 3.706, -4.883], [3.201, 3.664, -4.902], [-3.176, 3.694, -4.872], [-1.6, 6.417, -4.854], [-1.602, 0.949, -4.853], [0.016, 3.716, -4.883], [1.564, 6.462, -4.843], [-6.377, 3.682, -2.917], [3.188, 3.682, -2.917], [-3.188, 3.682, -2.917], [-1.594, 6.443, -2.917], [-1.594, 0.92, -2.917], [0.0, 3.682, -2.917], [1.594, 6.443, -2.917], [-4.783, 2.761, -2.277], [-3.188, 5.522, -2.277], [-1.594, 2.761, -2.277], [0.0, 5.522, -2.277], [0.0, 0.0, -2.277], [1.594, 2.761, -2.277], [3.188, 5.522, -2.277], [-4.783, 2.761, -0.32], [-3.188, 5.522, -0.32], [-1.594, 2.761, -0.32], [0.0, 5.522, -0.32], [0.0, 0.0, -0.32], [1.594, 2.761, -0.32], [3.188, 5.522, -0.32], [-6.377, 3.682, 0.32], [3.188, 3.682, 0.32], [-3.188, 3.682, 0.32], [-1.594, 6.443, 0.32], [-1.594, 0.92, 0.32], [0.0, 3.682, 0.32], [1.594, 6.443, 0.32], [-6.377, 3.682, 2.277], [3.188, 3.682, 2.277], [-3.188, 3.682, 2.277], [-1.594, 6.443, 2.277], [-1.594, 0.92, 2.277], [0.0, 3.682, 2.277], [1.594, 6.443, 2.277], [-4.783, 2.761, 2.917], [-3.188, 5.522, 2.917], [-1.594, 2.761, 2.917], [0.0, 5.522, 2.917], [0.0, 0.0, 2.917], [1.594, 2.761, 2.917], [3.188, 5.522, 2.917], [-4.791, 2.765, 4.868], [-3.192, 5.525, 4.868], [-1.6, 2.763, 4.868], [-0.004, 5.525, 4.866], [-0.007, 0.001, 4.867], [1.586, 2.765, 4.868], [3.182, 5.527, 4.866], [-6.388, 3.685, 5.509], [3.182, 3.686, 5.504], [-3.195, 3.684, 5.509], [-1.596, 6.444, 5.512], [-1.6, 0.923, 5.514], [-0.008, 3.687, 5.515], [1.587, 6.447, 5.511], [3.176, 3.692, 7.449], [-6.401, 3.687, 7.458], [1.579, 6.452, 7.46], [-1.594, 6.443, 7.462], [-1.607, 0.922, 7.465], [-3.201, 3.686, 7.458], [-0.013, 3.691, 7.467], [-3.199, 5.533, 8.083], [3.17, 5.53, 8.104], [1.585, 2.769, 8.088], [-4.804, 2.775, 8.092], [-1.607, 2.763, 8.11], [-1.614, 8.278, 8.114], [-0.0, 5.527, 8.129], [3.152, 5.541, 10.052], [-3.2, 5.537, 10.022], [1.574, 2.771, 10.03], [-4.827, 2.803, 10.036], [-1.633, 8.252, 10.069], [-1.624, 2.761, 10.061], [0.021, 5.528, 10.095], [3.172, 3.691, 10.684], [-3.221, 3.711, 10.672], [-1.631, 0.905, 10.722], [-6.44, 3.701, 10.68], [1.595, 6.512, 10.734], [-0.005, 3.67, 10.712], [-1.592, 6.404, 10.725], [3.254, 3.7, 12.56], [1.904, 6.845, 12.586], [-1.611, 6.007, 12.587], [1.321, 1.045, 12.563], [-3.285, 3.79, 12.583], [-1.561, 0.957, 12.621], [-0.087, 3.494, 12.608], [4.943, 4.43, 13.25], [2.189, 5.085, 13.352], [-3.53, 5.381, 14.64], [1.73, 3.543, 14.676], [-1.014, 4.433, 14.694], [-3.027, 2.478, 14.676], [-0.31, 1.702, 14.671], [3.857, 5.283, 14.736], [-1.51, 7.223, 14.747], [1.186, 6.122, 14.795], [-5.603, 3.403, 14.697], [5.472, 5.673, 15.89], [2.771, 6.533, 15.892], [3.32, 3.773, 15.885], [0.146, 7.465, 15.85], [0.625, 4.661, 15.901], [1.253, 1.915, 15.815], [-2.006, 5.666, 15.891], [-1.451, 2.854, 15.827], [-4.069, 3.772, 15.829], [-7.276, 3.173, 17.004], [-1.997, 1.335, 16.993], [-3.069, 6.866, 17.027], [-4.642, 2.25, 17.019], [2.244, 4.99, 17.045], [-5.161, 4.992, 16.976], [-0.412, 5.94, 17.011], [0.14, 3.138, 16.99], [-2.522, 4.083, 16.99], [-1.452, 7.16, 19.193], [3.857, 5.326, 19.196], [-3.576, 5.316, 19.185], [1.198, 6.238, 19.197], [1.738, 3.46, 19.187], [-5.697, 3.483, 19.189], [-0.918, 4.391, 19.184], [-0.393, 1.631, 19.188], [-3.043, 2.56, 19.188], [-7.308, 3.169, 21.37], [-1.995, 1.328, 21.368], [-3.059, 6.852, 21.369], [-4.653, 2.248, 21.369], [2.258, 5.008, 21.37], [-5.183, 5.008, 21.367], [-0.403, 5.928, 21.368], [0.131, 3.169, 21.367], [-2.528, 4.089, 21.366], [5.452, 5.624, 22.522], [2.793, 6.544, 22.52], [3.325, 3.783, 22.52], [0.137, 7.465, 22.52], [0.668, 4.703, 22.518], [1.201, 1.943, 22.52], [-1.99, 5.624, 22.52], [-1.457, 2.864, 22.519], [-4.114, 3.783, 22.52], [-1.449, 7.158, 23.672], [3.863, 5.318, 23.671], [-3.578, 5.318, 23.671], [1.204, 6.238, 23.672], [1.736, 3.479, 23.671], [-5.701, 3.479, 23.673], [-0.92, 4.399, 23.67], [-0.386, 1.64, 23.67], [-3.045, 2.558, 23.671], [-7.309, 3.162, 25.846], [-1.991, 1.326, 25.839], [-3.053, 6.849, 25.846], [-4.642, 2.237, 25.844], [2.256, 5.021, 25.849], [-5.178, 5.019, 25.851], [-0.39, 5.928, 25.858], [0.128, 3.182, 25.853], [-2.513, 4.096, 25.852]]}}], "notes_on_the_results": {"notes": ["in cell 1 the two interfaces together hold much more N than the semiconductor's formula gives, as the search could add and remove atoms; a real contact with less N to draw on could have another barrier", "at electron barriers under 0.29 eV the Fermi level is inside r²SCAN's own conduction band, whose electrons may hold the barrier up", "the search could add or remove atoms at the chemical potentials given, as if from a reservoir, and the interface energy includes what that gained; had the two crystals been their only source, with pure elements left over, the same cells would give 1.98 J/m², or less if those elements reacted in turn"]}, "run_times": ["structure search with the learned potential PET-MAD, 2 runs (100 to 229 atoms): 650 to 791 s each on 16 vCPUs (AMD EPYC, Intel Xeon).", "r²SCAN relaxation in our DFT code (229 atoms): 708 s on 16 vCPUs (Intel Xeon).", "r²SCAN single point in our DFT code (229 atoms): 1,714 s on 60 vCPUs (Intel Xeon)."]}